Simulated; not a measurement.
{"formula": "TiPO4", "space_group": "Cmcm", "property": "band gap", "method": {"name": "HSE06, without phonons or spin–orbit coupling", "program": "dft", "known_error": "In our tests on seven magnetic oxides of Ti or V, HSE06's gap was 0.9 to 2.2 eV wider than the measured one."}, "notes": ["HSE06's band edges were sought on its k-mesh, at points where the ground state's bands lie at or near their edges, and where its own levels pointed to a narrower gap. So a place that symmetry doesn't fix is usually taken from those bands, and is only rough.", "Excitations within a partly filled d shell can absorb light far below this gap.", "Coordinates of k are in the reciprocal axes of the conventional cell.", "The remaining notes are on the crystal's structure and ground state.", "r²SCAN+U can choose the wrong magnetic order, or give one to a crystal that really has none.", "A U can give moments to a compound with one d electron that really has none, as it does the metal SrVO₃, and VO₂, whose ions really pair."], "values": {"band_gap_eV": 3.17, "gap_type": "indirect", "valence_top_at": "near k = (0.46, 0, 0.5)", "conduction_bottom_at": "zone-boundary point k = (0, 1, 0)", "least_direct_gap_eV": 3.42, "least_direct_gap_at": "near k = (0.54, 0, 0.5)", "sizes_of_the_largest_moments_within_atomic_spheres_μB": {"Ti": 0.7}}, "structure": {"cell": {"a": 5.304, "b": 7.935, "c": 6.434}, "sites": [["Ti", "4a", 0, 0, 0], ["P", "4c", 0, 0.3495, 0.25], ["O", "8f", 0, 0.2423, 0.0541], ["O", "8g", 0.2411, 0.4615, 0.25]], "relaxed_in": "r²SCAN+U (U = 1.4 eV on Ti)", "starting_structure": "a calculated one from the Open Quantum Materials Database"}, "ground_state": {"method": "r²SCAN+U", "program": "dft", "energy_above_hull_meV_per_atom": 0, "band_gap_eV": 2.1, "magnetic_order": "antiferromagnetic"}, "notes_on_the_results": {"notes": ["The remaining notes are on the crystal's structure and ground state.", "The crystal's relaxation began in space group P2_1/m with 24 atoms in the primitive cell, and ended within 0.03 Å of the higher symmetry of space group Cmcm."]}, "run_times": {"this_property": ["HSE06 single point with band energies (12 atoms, 64 k-points, bands at 2 k-points, spin-polarised): 18 s on 16 vCPUs (Intel Xeon)."]}}